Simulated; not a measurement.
{"formula": "Cs2NiIrO6", "space_group": "P-3m1", "property": "magnetic ground state among collinear orders", "method": {"name": "r²SCAN+U (U = 2.4 eV on Ni)", "program": "dft", "known_error": "On oxides and halides with a U in our tests, it told rightly whether a magnet has a net moment or is an antiferromagnet in 158 of 184, missed measured ordered moments by 0.3 μB on average, and gave an order to 10 of 11 that really have none. Its competing phases and elements may have used any of our builds. Put on one zero, their energies agreed within 0.13 meV per atom in nine of ten, but about one magnetic run in fifty ended in another state."}, "notes": ["The moments are spins alone, and a site's is that within a sphere whose radius is about 0.4 of its atom's shortest bond. That holds only a third to three quarters of a 4d or 5d ion's spin.", "The values with spin–orbit coupling rest on a further run, with no atom moved and the spins started along c. All the others leave it out.", "With spin–orbit coupling a gap in r²SCAN+U is usually too narrow, so it needn't be nearer the real one than the gap without.", "The magnetic orders were compared without spin–orbit coupling, which is strong on Ir, and can change which is lowest."], "caution": "Some of these results are doubtful; see the notes after them.", "values": {"magnetic_order": "antiferromagnetic", "kind_of_order_is_decided_in_this_method": true, "net_moment_μB_per_formula_unit": 0.0, "site_moments_μB": {"Ir": [1.07, -1.07], "O": [0.23, -0.23]}, "with_spin_orbit": {"sizes_of_spin_moments_μB": {"Ir": 1.02, "O": 0.22}}, "without_it_on_the_same_k_points": {"sizes_of_spin_moments_μB": {"Ir": 1.06, "O": 0.23}}, "list_of_orders": [{"order": "the ground state's order (spins opposed in all of the Ir–Ir pairs at 5.02 Å and 2/3 at 6.37 Å)", "energy_meV_per_magnetic_atom": -28}, {"order": "spins opposed in all of the Ir–Ir pairs at 5.02 Å and none at 6.37 Å", "energy_meV_per_magnetic_atom": -24}, {"order": "spins opposed in none of the Ir–Ir pairs at 5.02 Å and 2/3 at 6.37 Å", "energy_meV_per_magnetic_atom": -4.1}, {"order": "parallel spins", "energy_meV_per_magnetic_atom": 0}]}, "structure": {"cell": {"a": 6.36, "c": 5.03}, "sites": [["Cs", "2d", "1/3", "2/3", 0.2257], ["Ni", "1a", 0, 0, 0], ["Ir", "1b", 0, 0, 0.5], ["O", "6i", 0.1308, 0.8692, 0.7561]], "relaxed_in": "r²SCAN+U (U = 2.4 eV on Ni)", "starting_structure": "a calculated one from the Alexandria database"}, "ground_state": {"method": "r²SCAN+U", "program": "dft", "energy_above_hull_meV_per_atom": 66}, "notes_on_the_results": {"notes": ["By their coarse meshes of k-points, the list's energies can be several meV off.", "Spins are opposed in all of the Ir–Ir pairs at 5.03 Å and in 2/3 at 6.36 Å. The spins form alternating (011) layers, 3.7 Å apart.", "This is the lowest state found from five collinear starts. The list's distances and energies, per Ir, are from rougher runs with fewer k-points, on the structure relaxed from parallel spins. With the two compared states relaxed and with the full k-points, this state lies 29 meV per Ir below parallel spins. The list leaves out the state without moments, which lies at +686.", "The crystal has moments on Ir, which has no U, and in our tests on such compounds the gap in r²SCAN+U was typically a third of HSE06's."]}}